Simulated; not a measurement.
{"material": "amorphous LaScO₃ on 4H-SiC", "family": "amorphous insulators on GaN and silicon carbide", "design": {"channel": "4H-SiC", "host": "La", "guest": "Sc", "share": 0.5, "nitrogen": 0}, "what": "one periodic stack of amorphous LaScO₃ and 4H-SiC(0001), with two interfaces", "formula": "La18Sc18C120H24O66Si120", "method": "Quenched from the melt with the learned potential PET-MAD, and partly relaxed in r²SCAN with the channel's inner planes held. The barriers use this stack's line-up, HSE06 edges for the channel, and dielectric-dependent PBE0 edges for the vibrating glass. The channel is two mirrored halves, whose backs are capped with hydrogen and face each other across a gap.", "check_against_measurements": {"summary": "Barriers for holes were compared with 18 photoemission values from three groups, mostly of simple oxides on GaN. A change of insulator within one group's values was 0.63 eV off, against 1.03 eV for predicting no change, but among the metal oxides alone it was hardly better than predicting no change. Barriers for electrons failed the same check (1.6 eV off, no better than no change), and oxynitrides, the interface's own dipole and the other properties are unchecked.", "properties": {"barrier for holes": {"bar": "missed, with an error in a change of 0.63 eV, where 0.5 was allowed and predicting no change gives 1.03", "least_change_taken_as_resolved": "0.65 eV"}}, "failed": {"barrier for electrons": "an error in a change of 1.63 eV, against a bar of 0.50 and 1.60 for predicting no change"}}, "known_limit": "Against 12 measured cases on GaN and SiC, ten of this method's conduction edges were within about 0.8 eV, as often high as low. MgO's was about 3 eV too low, and that of an oxide of Al and Ti 1.5 eV too high. So a change in the barrier for electrons between insulators was no better than predicting none.", "caveats": ["By our own rule, a cell is partly crystallised if its cations' strongest Bragg peak is over half a perfect crystal's. Glassy ones have 0.15 to 0.4 of it, and some lie between.", "The hybrid's gaps of these glasses can miss those of real films by about 2 eV either way. Silica's is 9.9 eV against a measured 8.9 (Afanas'ev and Stesmans, 2000), and MgO's barriers on GaN are 2.3 eV for holes and 0.1 for electrons, against a measured 1.2 and 2.8 (Supardan and colleagues, 2019)."], "quench_ps": 13.8, "partly_crystallised": false, "strongest_bragg_peak_of_the_cations": 0.348, "barriers_ev": {"electrons": -0.204, "holes": 2.523}, "r2scan_gap_at_one_k_point_ev": 1.464, "largest_force_left_ev_angstrom": 0.076, "structure_from_learned_potential": {"lattice_angstrom": [[9.228, 5.328, 0.0], [-9.228, 5.328, 0.0], [0.0, 0.0, 45.092]], "sites_fractional": [["Si", 0.0033, 0.5026, 0.6075], ["Si", 0.1736, 0.8349, 0.608], ["Si", 0.0022, 0.999, 0.6092], ["Si", 0.1703, 0.3381, 0.6076], ["Si", 0.3341, 0.6674, 0.608], ["Si", 0.3365, 0.1696, 0.6], ["Si", 0.5029, 0.5065, 0.6102], ["Si", 0.668, 0.8375, 0.6086], ["Si", 0.508, 0.0103, 0.6074], ["Si", 0.6772, 0.34, 0.6085], ["Si", 0.8401, 0.6702, 0.6096], ["Si", 0.8362, 0.1698, 0.6068], ["C", 0.1704, 0.6691, 0.5934], ["C", 0.338, 0.0036, 0.5931], ["C", 0.168, 0.1684, 0.5942], ["C", 0.3373, 0.5025, 0.5938], ["C", 0.5007, 0.8377, 0.5945], ["C", 0.5051, 0.3383, 0.5958], ["C", 0.6705, 0.6691, 0.5953], ["C", 0.8372, 0.0017, 0.5941], ["C", 0.6715, 0.1728, 0.5929], ["C", 0.837, 0.5046, 0.5934], ["C", 0.0057, 0.8359, 0.5946], ["C", 0.0041, 0.3353, 0.5933], ["Si", 0.1669, 0.6667, 0.5519], ["Si", 0.3338, 0.9998, 0.551], ["Si", 0.1658, 0.1665, 0.5513], ["Si", 0.3341, 0.501, 0.5521], ["Si", 0.5001, 0.8339, 0.5523], ["Si", 0.5017, 0.3352, 0.5518], ["Si", 0.6673, 0.6672, 0.5529], ["Si", 0.8337, 0.9997, 0.5523], ["Si", 0.6679, 0.1679, 0.5516], ["Si", 0.834, 0.501, 0.5521], ["Si", 0.0001, 0.8329, 0.5525], ["Si", 0.0007, 0.334, 0.5519], ["C", 0.1667, 0.5, 0.5381], ["C", 0.3333, 0.8333, 0.5381], ["C", 0.1667, 1.0, 0.5381], ["C", 0.3333, 0.3333, 0.5381], ["C", 0.5, 0.6667, 0.5381], ["C", 0.5, 0.1667, 0.5381], ["C", 0.6667, 0.5, 0.5381], ["C", 0.8333, 0.8333, 0.5381], ["C", 0.6667, 1.0, 0.5381], ["C", 0.8333, 0.3333, 0.5381], ["C", 0.0, 0.6667, 0.5381], ["C", 0.0, 0.1667, 0.5381], ["Si", 0.1667, 0.5, 0.4961], ["Si", 0.3333, 0.8333, 0.4961], ["Si", 0.1667, 1.0, 0.4961], ["Si", 0.3333, 0.3333, 0.4961], ["Si", 0.5, 0.6667, 0.4961], ["Si", 0.5, 0.1667, 0.4961], ["Si", 0.6667, 0.5, 0.4961], ["Si", 0.8333, 0.8333, 0.4961], ["Si", 0.6667, 1.0, 0.4961], ["Si", 0.8333, 0.3333, 0.4961], ["Si", 0.0, 0.6667, 0.4961], ["Si", 0.0, 0.1667, 0.4961], ["C", 0.1667, 0.6667, 0.4821], ["C", 0.3333, 0.0, 0.4821], ["C", 0.1667, 0.1667, 0.4821], ["C", 0.3333, 0.5, 0.4821], ["C", 0.5, 0.8333, 0.4821], ["C", 0.5, 0.3333, 0.4821], ["C", 0.6667, 0.6667, 0.4821], ["C", 0.8333, 0.0, 0.4821], ["C", 0.6667, 0.1667, 0.4821], ["C", 0.8333, 0.5, 0.4821], ["C", 0.0, 0.8333, 0.4821], ["C", 0.0, 0.3333, 0.4821], ["Si", 0.1667, 0.6667, 0.4402], ["Si", 0.3333, 0.0, 0.4402], ["Si", 0.1667, 0.1667, 0.4402], ["Si", 0.3333, 0.5, 0.4402], ["Si", 0.5, 0.8333, 0.4402], ["Si", 0.5, 0.3333, 0.4402], ["Si", 0.6667, 0.6667, 0.4402], ["Si", 0.8333, 0.0, 0.4402], ["Si", 0.6667, 0.1667, 0.4402], ["Si", 0.8333, 0.5, 0.4402], ["Si", 0.0, 0.8333, 0.4402], ["Si", 0.0, 0.3333, 0.4402], ["C", 1.0, 0.5, 0.4264], ["C", 0.1667, 0.8333, 0.4264], ["C", 0.0, 0.0, 0.4264], ["C", 0.1667, 0.3333, 0.4264], ["C", 0.3333, 0.6667, 0.4264], ["C", 0.3333, 0.1667, 0.4264], ["C", 0.5, 0.5, 0.4264], ["C", 0.6667, 0.8333, 0.4264], ["C", 0.5, 1.0, 0.4264], ["C", 0.6667, 0.3333, 0.4264], ["C", 0.8333, 0.6667, 0.4264], ["C", 0.8333, 0.1667, 0.4264], ["Si", 1.0, 0.5, 0.3844], ["Si", 0.1667, 0.8333, 0.3844], ["Si", 0.0, 0.0, 0.3844], ["Si", 0.1667, 0.3333, 0.3844], ["Si", 0.3333, 0.6667, 0.3844], ["Si", 0.3333, 0.1667, 0.3844], ["Si", 0.5, 0.5, 0.3844], ["Si", 0.6667, 0.8333, 0.3844], ["Si", 0.5, 1.0, 0.3844], ["Si", 0.6667, 0.3333, 0.3844], ["Si", 0.8333, 0.6667, 0.3844], ["Si", 0.8333, 0.1667, 0.3844], ["C", 0.1667, 0.6667, 0.3704], ["C", 0.3333, 0.0, 0.3704], ["C", 0.1667, 0.1667, 0.3704], ["C", 0.3333, 0.5, 0.3704], ["C", 0.5, 0.8333, 0.3704], ["C", 0.5, 0.3333, 0.3704], ["C", 0.6667, 0.6667, 0.3704], ["C", 0.8333, 0.0, 0.3704], ["C", 0.6667, 0.1667, 0.3704], ["C", 0.8333, 0.5, 0.3704], ["C", 0.0, 0.8333, 0.3704], ["C", 0.0, 0.3333, 0.3704], ["H", 0.1667, 0.6667, 0.3467], ["H", 0.3333, 0.0, 0.3467], ["H", 0.1667, 0.1667, 0.3467], ["H", 0.3333, 0.5, 0.3467], ["H", 0.5, 0.8333, 0.3467], ["H", 0.5, 0.3333, 0.3467], ["H", 0.6667, 0.6667, 0.3467], ["H", 0.8333, 0.0, 0.3467], ["H", 0.6667, 0.1667, 0.3467], ["H", 0.8333, 0.5, 0.3467], ["H", 0.0, 0.8333, 0.3467], ["H", 0.0, 0.3333, 0.3467], ["Si", 0.0011, 0.5015, 0.9989], ["Si", 0.1662, 0.8323, 0.999], ["Si", 0.9978, 0.9987, 0.9989], ["Si", 0.1637, 0.3348, 0.9998], ["Si", 0.3373, 0.6722, 0.0008], ["Si", 0.327, 0.1653, 0.9988], ["Si", 0.4946, 0.4946, 0.999], ["Si", 0.6642, 0.8294, 0.0005], ["Si", 0.4971, 0.0008, 0.0008], ["Si", 0.6616, 0.3308, 0.0014], ["Si", 0.8291, 0.6647, 0.9993], ["Si", 0.8278, 0.1646, 0.9987], ["C", 0.1664, 0.6668, 0.0137], ["C", 0.3296, 0.001, 0.0135], ["C", 0.163, 0.1667, 0.0132], ["C", 0.3315, 0.5, 0.0134], ["C", 0.502, 0.8363, 0.0149], ["C", 0.494, 0.3299, 0.0139], ["C", 0.6622, 0.6618, 0.0138], ["C", 0.8319, 0.9991, 0.0129], ["C", 0.6652, 0.1663, 0.0145], ["C", 0.8324, 0.4996, 0.0131], ["C", 0.9977, 0.8321, 0.013], ["C", 0.9962, 0.3322, 0.013], ["Si", 0.1664, 0.6667, 0.0556], ["Si", 0.3325, 0.0004, 0.0555], ["Si", 0.1661, 0.1665, 0.0555], ["Si", 0.3331, 0.4999, 0.0556], ["Si", 0.5005, 0.8339, 0.0562], ["Si", 0.4984, 0.3325, 0.0558], ["Si", 0.6657, 0.6655, 0.0557], ["Si", 0.8333, 0.0001, 0.0554], ["Si", 0.6668, 0.1665, 0.056], ["Si", 0.8337, 0.5003, 0.0555], ["Si", 0.9995, 0.8331, 0.0553], ["Si", 0.9993, 0.3332, 0.0554], ["C", 0.1667, 0.5, 0.0697], ["C", 0.3333, 0.8333, 0.0697], ["C", 0.1667, 1.0, 0.0697], ["C", 0.3333, 0.3333, 0.0697], ["C", 0.5, 0.6667, 0.0697], ["C", 0.5, 0.1667, 0.0697], ["C", 0.6667, 0.5, 0.0697], ["C", 0.8333, 0.8333, 0.0697], ["C", 0.6667, 1.0, 0.0697], ["C", 0.8333, 0.3333, 0.0697], ["C", 0.0, 0.6667, 0.0697], ["C", 0.0, 0.1667, 0.0697], ["Si", 0.1667, 0.5, 0.1117], ["Si", 0.3333, 0.8333, 0.1117], ["Si", 0.1667, 1.0, 0.1117], ["Si", 0.3333, 0.3333, 0.1117], ["Si", 0.5, 0.6667, 0.1117], ["Si", 0.5, 0.1667, 0.1117], ["Si", 0.6667, 0.5, 0.1117], ["Si", 0.8333, 0.8333, 0.1117], ["Si", 0.6667, 1.0, 0.1117], ["Si", 0.8333, 0.3333, 0.1117], ["Si", 0.0, 0.6667, 0.1117], ["Si", 0.0, 0.1667, 0.1117], ["C", 0.1667, 0.6667, 0.1257], ["C", 0.3333, 0.0, 0.1257], ["C", 0.1667, 0.1667, 0.1257], ["C", 0.3333, 0.5, 0.1257], ["C", 0.5, 0.8333, 0.1257], ["C", 0.5, 0.3333, 0.1257], ["C", 0.6667, 0.6667, 0.1257], ["C", 0.8333, 0.0, 0.1257], ["C", 0.6667, 0.1667, 0.1257], ["C", 0.8333, 0.5, 0.1257], ["C", 0.0, 0.8333, 0.1257], ["C", 0.0, 0.3333, 0.1257], ["Si", 0.1667, 0.6667, 0.1675], ["Si", 0.3333, 0.0, 0.1675], ["Si", 0.1667, 0.1667, 0.1675], ["Si", 0.3333, 0.5, 0.1675], ["Si", 0.5, 0.8333, 0.1675], ["Si", 0.5, 0.3333, 0.1675], ["Si", 0.6667, 0.6667, 0.1675], ["Si", 0.8333, 0.0, 0.1675], ["Si", 0.6667, 0.1667, 0.1675], ["Si", 0.8333, 0.5, 0.1675], ["Si", 0.0, 0.8333, 0.1675], ["Si", 0.0, 0.3333, 0.1675], ["C", 1.0, 0.5, 0.1814], ["C", 0.1667, 0.8333, 0.1814], ["C", 0.0, 0.0, 0.1814], ["C", 0.1667, 0.3333, 0.1814], ["C", 0.3333, 0.6667, 0.1814], ["C", 0.3333, 0.1667, 0.1814], ["C", 0.5, 0.5, 0.1814], ["C", 0.6667, 0.8333, 0.1814], ["C", 0.5, 1.0, 0.1814], ["C", 0.6667, 0.3333, 0.1814], ["C", 0.8333, 0.6667, 0.1814], ["C", 0.8333, 0.1667, 0.1814], ["Si", 1.0, 0.5, 0.2234], ["Si", 0.1667, 0.8333, 0.2234], ["Si", 0.0, 0.0, 0.2234], ["Si", 0.1667, 0.3333, 0.2234], ["Si", 0.3333, 0.6667, 0.2234], ["Si", 0.3333, 0.1667, 0.2234], ["Si", 0.5, 0.5, 0.2234], ["Si", 0.6667, 0.8333, 0.2234], ["Si", 0.5, 1.0, 0.2234], ["Si", 0.6667, 0.3333, 0.2234], ["Si", 0.8333, 0.6667, 0.2234], ["Si", 0.8333, 0.1667, 0.2234], ["C", 0.1667, 0.6667, 0.2373], ["C", 0.3333, 0.0, 0.2373], ["C", 0.1667, 0.1667, 0.2373], ["C", 0.3333, 0.5, 0.2373], ["C", 0.5, 0.8333, 0.2373], ["C", 0.5, 0.3333, 0.2373], ["C", 0.6667, 0.6667, 0.2373], ["C", 0.8333, 0.0, 0.2373], ["C", 0.6667, 0.1667, 0.2373], ["C", 0.8333, 0.5, 0.2373], ["C", 0.0, 0.8333, 0.2373], ["C", 0.0, 0.3333, 0.2373], ["H", 0.1667, 0.6667, 0.2611], ["H", 0.3333, 0.0, 0.2611], ["H", 0.1667, 0.1667, 0.2611], ["H", 0.3333, 0.5, 0.2611], ["H", 0.5, 0.8333, 0.2611], ["H", 0.5, 0.3333, 0.2611], ["H", 0.6667, 0.6667, 0.2611], ["H", 0.8333, 0.0, 0.2611], ["H", 0.6667, 0.1667, 0.2611], ["H", 0.8333, 0.5, 0.2611], ["H", 0.0, 0.8333, 0.2611], ["H", 0.0, 0.3333, 0.2611], ["Sc", 0.5508, 0.9529, 0.8038], ["O", 0.9499, 0.9536, 0.7079], ["O", 0.164, 0.8297, 0.9631], ["Sc", 0.0345, 0.6074, 0.8562], ["Sc", 0.3313, 0.4985, 0.6703], ["La", 0.4119, 0.8543, 0.6789], ["Sc", 0.9885, 0.3054, 0.8764], ["O", 0.2058, 0.8507, 0.6431], ["O", 0.4947, 0.0033, 0.9651], ["O", 0.5479, 0.2396, 0.8366], ["O", 0.7079, 0.794, 0.7453], ["O", 0.6232, 0.2603, 0.7091], ["O", 0.3852, 0.2502, 0.893], ["O", 0.0021, 0.4897, 0.8949], ["O", 0.5246, 0.9331, 0.7561], ["O", 0.0076, 0.0039, 0.9617], ["Sc", 0.8689, 0.5095, 0.6727], ["La", 0.8135, 0.3416, 0.9308], ["O", 0.0069, 0.5008, 0.9622], ["O", 0.3528, 0.687, 0.9651], ["O", 0.487, 0.6776, 0.9079], ["La", 0.6139, 0.9596, 0.9328], ["O", 0.8212, 0.6669, 0.9627], ["La", 0.0224, 0.2434, 0.8019], ["O", 0.0179, 0.1653, 0.8494], ["La", 0.4229, 0.687, 0.8607], ["Sc", 0.6799, 0.1874, 0.6719], ["O", 0.233, 0.0653, 0.8372], ["La", 0.9853, 0.1726, 0.6781], ["O", 0.6915, 0.3494, 0.6446], ["Sc", 0.9226, 0.9337, 0.7525], ["O", 0.917, 0.8775, 0.8005], ["O", 0.4494, 0.1912, 0.7616], ["O", 0.1985, 0.3652, 0.7042], ["La", 0.2557, 0.2412, 0.7412], ["O", 0.6132, 0.4934, 0.7994], ["Sc", 0.1199, 0.9044, 0.8056], ["O", 0.0126, 0.0043, 0.6451], ["O", 0.6517, 0.4751, 0.9142], ["Sc", 0.3967, 0.4857, 0.7976], ["O", 0.4477, 0.7154, 0.7991], ["O", 0.4912, 0.4817, 0.9623], ["La", 0.835, 0.947, 0.8729], ["O", 0.2382, 0.7558, 0.8697], ["Sc", 0.4981, 0.7207, 0.747], ["La", 0.7733, 0.3693, 0.8103], ["La", 0.0807, 0.8594, 0.6834], ["O", 0.1612, 0.3365, 0.9628], ["O", 0.0555, 0.6381, 0.697], ["La", 0.5788, 0.4569, 0.8671], ["O", 0.854, 0.6742, 0.6459], ["O", 0.6497, 0.3244, 0.9653], ["O", 0.9859, 0.1475, 0.7532], ["O", 0.4561, 0.6735, 0.7021], ["La", 0.0073, 0.8143, 0.9297], ["O", 0.6654, 0.0152, 0.6954], ["O", 0.8222, 0.1417, 0.8958], ["O", 0.66, 0.7182, 0.8472], ["O", 0.8293, 0.1716, 0.6425], ["Sc", 0.3952, 0.1812, 0.8049], ["O", 0.8135, 0.1595, 0.9622], ["Sc", 0.3381, 0.9575, 0.7506], ["O", 0.0762, 0.7018, 0.8125], ["Sc", 0.2111, 0.2081, 0.8689], ["La", 0.2188, 0.5418, 0.9309], ["O", 0.5149, 0.0355, 0.6432], ["O", 0.0863, 0.0363, 0.8991], ["Sc", 0.6408, 0.6472, 0.9368], ["La", 0.4155, 0.0386, 0.8711], ["O", 0.2665, 0.2665, 0.792], ["O", 0.1852, 0.4746, 0.7846], ["O", 0.3148, 0.1728, 0.9612], ["La", 0.6498, 0.4444, 0.7398], ["La", 0.7277, 0.1483, 0.7396], ["O", 0.1573, 0.3234, 0.9006], ["O", 0.8296, 0.576, 0.8454], ["O", 0.7729, 0.5927, 0.7025], ["O", 0.3539, 0.9529, 0.8], ["O", 0.4383, 0.4974, 0.7529], ["Sc", 0.2356, 0.678, 0.7926], ["O", 0.4937, 0.5065, 0.6465], ["O", 0.5628, 0.156, 0.9115], ["O", 0.0009, 0.5037, 0.6426], ["Sc", 0.7652, 0.6837, 0.8167], ["O", 0.6626, 0.8183, 0.9641], ["O", 0.1752, 0.3356, 0.6437], ["Sc", 0.1453, 0.1744, 0.9367], ["O", 0.248, 0.7254, 0.7513], ["O", 0.7433, 0.1355, 0.797], ["La", 0.0716, 0.4915, 0.7291], ["O", 0.1425, 0.9687, 0.762], ["O", 0.3057, 0.9641, 0.7076], ["La", 0.7117, 0.7607, 0.6858], ["O", 0.84, 0.4047, 0.7604], ["O", 0.9845, 0.4109, 0.837], ["O", 0.3609, 0.4356, 0.8441], ["O", 0.5512, 0.9361, 0.8492], ["O", 0.3297, 0.655, 0.6443], ["Sc", 0.4944, 0.2859, 0.9342], ["O", 0.8893, 0.324, 0.6959], ["O", 0.6611, 0.841, 0.6441], ["O", 0.7988, 0.7966, 0.9091]]}, "structure_after_r2scan": {"lattice_angstrom": [[9.228, 5.328, 0.0], [-9.228, 5.328, 0.0], [0.0, 0.0, 45.092]], "sites_fractional": [["Si", 0.0033, 0.5013, 0.6076], ["Si", 0.1742, 0.8338, 0.6078], ["Si", 0.0023, 0.9975, 0.609], ["Si", 0.1692, 0.3355, 0.6074], ["Si", 0.3332, 0.665, 0.6078], ["Si", 0.3362, 0.168, 0.6001], ["Si", 0.5027, 0.504, 0.6102], ["Si", 0.6675, 0.8353, 0.6087], ["Si", 0.5074, 0.0078, 0.6074], ["Si", 0.676, 0.3373, 0.6087], ["Si", 0.8399, 0.6687, 0.6096], ["Si", 0.836, 0.1679, 0.6068], ["C", 0.1699, 0.6673, 0.5934], ["C", 0.338, 0.0026, 0.5931], ["C", 0.1679, 0.1668, 0.5939], ["C", 0.337, 0.5006, 0.594], ["C", 0.5003, 0.8355, 0.5945], ["C", 0.505, 0.3367, 0.5957], ["C", 0.6703, 0.6677, 0.5955], ["C", 0.8367, 1.0, 0.5942], ["C", 0.6712, 0.1709, 0.593], ["C", 0.8364, 0.5029, 0.5937], ["C", 0.0054, 0.8342, 0.5947], ["C", 0.0034, 0.3341, 0.5934], ["Si", 0.1667, 0.6663, 0.552], ["Si", 0.3338, 0.9996, 0.5509], ["Si", 0.1658, 0.1662, 0.5513], ["Si", 0.3341, 0.5007, 0.5522], ["Si", 0.5, 0.8336, 0.5524], ["Si", 0.5016, 0.3347, 0.5518], ["Si", 0.6672, 0.6668, 0.553], ["Si", 0.8337, 0.9993, 0.5524], ["Si", 0.6679, 0.1676, 0.5518], ["Si", 0.834, 0.5005, 0.5523], ["Si", 0.0001, 0.8325, 0.5526], ["Si", 0.0006, 0.3339, 0.552], ["C", 0.1667, 0.5, 0.5381], ["C", 0.3333, 0.8333, 0.5381], ["C", 0.1667, 1.0, 0.5381], ["C", 0.3333, 0.3333, 0.5381], ["C", 0.5, 0.6667, 0.5381], ["C", 0.5, 0.1667, 0.5381], ["C", 0.6667, 0.5, 0.5381], ["C", 0.8333, 0.8333, 0.5381], ["C", 0.6667, 1.0, 0.5381], ["C", 0.8333, 0.3333, 0.5381], ["C", 0.0, 0.6667, 0.5381], ["C", 0.0, 0.1667, 0.5381], ["Si", 0.1667, 0.5, 0.4961], ["Si", 0.3333, 0.8333, 0.4961], ["Si", 0.1667, 1.0, 0.4961], ["Si", 0.3333, 0.3333, 0.4961], ["Si", 0.5, 0.6667, 0.4961], ["Si", 0.5, 0.1667, 0.4961], ["Si", 0.6667, 0.5, 0.4961], ["Si", 0.8333, 0.8333, 0.4961], ["Si", 0.6667, 1.0, 0.4961], ["Si", 0.8333, 0.3333, 0.4961], ["Si", 0.0, 0.6667, 0.4961], ["Si", 0.0, 0.1667, 0.4961], ["C", 0.1667, 0.6667, 0.4821], ["C", 0.3333, 0.0, 0.4821], ["C", 0.1667, 0.1667, 0.4821], ["C", 0.3333, 0.5, 0.4821], ["C", 0.5, 0.8333, 0.4821], ["C", 0.5, 0.3333, 0.4821], ["C", 0.6667, 0.6667, 0.4821], ["C", 0.8333, 0.0, 0.4821], ["C", 0.6667, 0.1667, 0.4821], ["C", 0.8333, 0.5, 0.4821], ["C", 0.0, 0.8333, 0.4821], ["C", 0.0, 0.3333, 0.4821], ["Si", 0.1667, 0.6667, 0.4402], ["Si", 0.3333, 0.0, 0.4402], ["Si", 0.1667, 0.1667, 0.4402], ["Si", 0.3333, 0.5, 0.4402], ["Si", 0.5, 0.8333, 0.4402], ["Si", 0.5, 0.3333, 0.4402], ["Si", 0.6667, 0.6667, 0.4402], ["Si", 0.8333, 0.0, 0.4402], ["Si", 0.6667, 0.1667, 0.4402], ["Si", 0.8333, 0.5, 0.4402], ["Si", 0.0, 0.8333, 0.4402], ["Si", 0.0, 0.3333, 0.4402], ["C", 1.0, 0.5, 0.4264], ["C", 0.1667, 0.8333, 0.4264], ["C", 0.0, 0.0, 0.4264], ["C", 0.1667, 0.3333, 0.4264], ["C", 0.3333, 0.6667, 0.4264], ["C", 0.3333, 0.1667, 0.4264], ["C", 0.5, 0.5, 0.4264], ["C", 0.6667, 0.8333, 0.4264], ["C", 0.5, 1.0, 0.4264], ["C", 0.6667, 0.3333, 0.4264], ["C", 0.8333, 0.6667, 0.4264], ["C", 0.8333, 0.1667, 0.4264], ["Si", 1.0, 0.5, 0.3844], ["Si", 0.1667, 0.8333, 0.3844], ["Si", 0.0, 0.0, 0.3844], ["Si", 0.1667, 0.3333, 0.3844], ["Si", 0.3333, 0.6667, 0.3844], ["Si", 0.3333, 0.1667, 0.3844], ["Si", 0.5, 0.5, 0.3844], ["Si", 0.6667, 0.8333, 0.3844], ["Si", 0.5, 1.0, 0.3844], ["Si", 0.6667, 0.3333, 0.3844], ["Si", 0.8333, 0.6667, 0.3844], ["Si", 0.8333, 0.1667, 0.3844], ["C", 0.1667, 0.6667, 0.3704], ["C", 0.3333, 0.0, 0.3704], ["C", 0.1667, 0.1667, 0.3704], ["C", 0.3333, 0.5, 0.3704], ["C", 0.5, 0.8333, 0.3704], ["C", 0.5, 0.3333, 0.3704], ["C", 0.6667, 0.6667, 0.3704], ["C", 0.8333, 0.0, 0.3704], ["C", 0.6667, 0.1667, 0.3704], ["C", 0.8333, 0.5, 0.3704], ["C", 0.0, 0.8333, 0.3704], ["C", 0.0, 0.3333, 0.3704], ["H", 0.1667, 0.6667, 0.3467], ["H", 0.3333, 0.0, 0.3467], ["H", 0.1667, 0.1667, 0.3467], ["H", 0.3333, 0.5, 0.3467], ["H", 0.5, 0.8333, 0.3467], ["H", 0.5, 0.3333, 0.3467], ["H", 0.6667, 0.6667, 0.3467], ["H", 0.8333, 0.0, 0.3467], ["H", 0.6667, 0.1667, 0.3467], ["H", 0.8333, 0.5, 0.3467], ["H", 0.0, 0.8333, 0.3467], ["H", 0.0, 0.3333, 0.3467], ["Si", 0.9996, 0.4992, 0.9992], ["Si", 0.1646, 0.8307, 0.9993], ["Si", 0.9962, 0.997, 0.9994], ["Si", 0.1619, 0.3325, 0.0003], ["Si", 0.335, 0.6708, 0.001], ["Si", 0.3266, 0.1641, 0.9992], ["Si", 0.4927, 0.4943, 0.9996], ["Si", 0.663, 0.8271, 0.0009], ["Si", 0.4958, 0.9999, 0.0011], ["Si", 0.6601, 0.3289, 0.0013], ["Si", 0.8268, 0.6624, 0.9996], ["Si", 0.8263, 0.1627, 0.9993], ["C", 0.1647, 0.6654, 0.0139], ["C", 0.3283, 0.9992, 0.0136], ["C", 0.1622, 0.1651, 0.0134], ["C", 0.3293, 0.4989, 0.0137], ["C", 0.5005, 0.8349, 0.0148], ["C", 0.4935, 0.3292, 0.0139], ["C", 0.6611, 0.6606, 0.0142], ["C", 0.8303, 0.9974, 0.0131], ["C", 0.6636, 0.1651, 0.0148], ["C", 0.8309, 0.4977, 0.0131], ["C", 0.9959, 0.8303, 0.0131], ["C", 0.995, 0.3304, 0.0133], ["Si", 0.166, 0.6663, 0.0556], ["Si", 0.3322, 0.0001, 0.0556], ["Si", 0.166, 0.1663, 0.0556], ["Si", 0.3327, 0.4997, 0.0557], ["Si", 0.5004, 0.8337, 0.0561], ["Si", 0.4984, 0.3322, 0.0558], ["Si", 0.6655, 0.6652, 0.0558], ["Si", 0.833, 0.9997, 0.0554], ["Si", 0.6664, 0.1663, 0.056], ["Si", 0.8333, 0.4998, 0.0554], ["Si", 0.9992, 0.8327, 0.0553], ["Si", 0.9989, 0.3328, 0.0555], ["C", 0.1667, 0.5, 0.0697], ["C", 0.3333, 0.8333, 0.0697], ["C", 0.1667, 1.0, 0.0697], ["C", 0.3333, 0.3333, 0.0697], ["C", 0.5, 0.6667, 0.0697], ["C", 0.5, 0.1667, 0.0697], ["C", 0.6667, 0.5, 0.0697], ["C", 0.8333, 0.8333, 0.0697], ["C", 0.6667, 1.0, 0.0697], ["C", 0.8333, 0.3333, 0.0697], ["C", 0.0, 0.6667, 0.0697], ["C", 0.0, 0.1667, 0.0697], ["Si", 0.1667, 0.5, 0.1117], ["Si", 0.3333, 0.8333, 0.1117], ["Si", 0.1667, 1.0, 0.1117], ["Si", 0.3333, 0.3333, 0.1117], ["Si", 0.5, 0.6667, 0.1117], ["Si", 0.5, 0.1667, 0.1117], ["Si", 0.6667, 0.5, 0.1117], ["Si", 0.8333, 0.8333, 0.1117], ["Si", 0.6667, 1.0, 0.1117], ["Si", 0.8333, 0.3333, 0.1117], ["Si", 0.0, 0.6667, 0.1117], ["Si", 0.0, 0.1667, 0.1117], ["C", 0.1667, 0.6667, 0.1257], ["C", 0.3333, 0.0, 0.1257], ["C", 0.1667, 0.1667, 0.1257], ["C", 0.3333, 0.5, 0.1257], ["C", 0.5, 0.8333, 0.1257], ["C", 0.5, 0.3333, 0.1257], ["C", 0.6667, 0.6667, 0.1257], ["C", 0.8333, 0.0, 0.1257], ["C", 0.6667, 0.1667, 0.1257], ["C", 0.8333, 0.5, 0.1257], ["C", 0.0, 0.8333, 0.1257], ["C", 0.0, 0.3333, 0.1257], ["Si", 0.1667, 0.6667, 0.1675], ["Si", 0.3333, 0.0, 0.1675], ["Si", 0.1667, 0.1667, 0.1675], ["Si", 0.3333, 0.5, 0.1675], ["Si", 0.5, 0.8333, 0.1675], ["Si", 0.5, 0.3333, 0.1675], ["Si", 0.6667, 0.6667, 0.1675], ["Si", 0.8333, 0.0, 0.1675], ["Si", 0.6667, 0.1667, 0.1675], ["Si", 0.8333, 0.5, 0.1675], ["Si", 0.0, 0.8333, 0.1675], ["Si", 0.0, 0.3333, 0.1675], ["C", 1.0, 0.5, 0.1814], ["C", 0.1667, 0.8333, 0.1814], ["C", 0.0, 0.0, 0.1814], ["C", 0.1667, 0.3333, 0.1814], ["C", 0.3333, 0.6667, 0.1814], ["C", 0.3333, 0.1667, 0.1814], ["C", 0.5, 0.5, 0.1814], ["C", 0.6667, 0.8333, 0.1814], ["C", 0.5, 1.0, 0.1814], ["C", 0.6667, 0.3333, 0.1814], ["C", 0.8333, 0.6667, 0.1814], ["C", 0.8333, 0.1667, 0.1814], ["Si", 1.0, 0.5, 0.2234], ["Si", 0.1667, 0.8333, 0.2234], ["Si", 0.0, 0.0, 0.2234], ["Si", 0.1667, 0.3333, 0.2234], ["Si", 0.3333, 0.6667, 0.2234], ["Si", 0.3333, 0.1667, 0.2234], ["Si", 0.5, 0.5, 0.2234], ["Si", 0.6667, 0.8333, 0.2234], ["Si", 0.5, 1.0, 0.2234], ["Si", 0.6667, 0.3333, 0.2234], ["Si", 0.8333, 0.6667, 0.2234], ["Si", 0.8333, 0.1667, 0.2234], ["C", 0.1667, 0.6667, 0.2373], ["C", 0.3333, 0.0, 0.2373], ["C", 0.1667, 0.1667, 0.2373], ["C", 0.3333, 0.5, 0.2373], ["C", 0.5, 0.8333, 0.2373], ["C", 0.5, 0.3333, 0.2373], ["C", 0.6667, 0.6667, 0.2373], ["C", 0.8333, 0.0, 0.2373], ["C", 0.6667, 0.1667, 0.2373], ["C", 0.8333, 0.5, 0.2373], ["C", 0.0, 0.8333, 0.2373], ["C", 0.0, 0.3333, 0.2373], ["H", 0.1667, 0.6667, 0.2611], ["H", 0.3333, 0.0, 0.2611], ["H", 0.1667, 0.1667, 0.2611], ["H", 0.3333, 0.5, 0.2611], ["H", 0.5, 0.8333, 0.2611], ["H", 0.5, 0.3333, 0.2611], ["H", 0.6667, 0.6667, 0.2611], ["H", 0.8333, 0.0, 0.2611], ["H", 0.6667, 0.1667, 0.2611], ["H", 0.8333, 0.5, 0.2611], ["H", 0.0, 0.8333, 0.2611], ["H", 0.0, 0.3333, 0.2611], ["Sc", 0.5478, 0.9354, 0.8031], ["O", 0.952, 0.9477, 0.7082], ["O", 0.162, 0.8283, 0.9633], ["Sc", 0.0298, 0.5892, 0.8556], ["Sc", 0.328, 0.4912, 0.6696], ["La", 0.4104, 0.8476, 0.6782], ["Sc", 0.9896, 0.2918, 0.8771], ["O", 0.2074, 0.8477, 0.643], ["O", 0.4936, 0.0047, 0.9653], ["O", 0.543, 0.2216, 0.8354], ["O", 0.7041, 0.7843, 0.7453], ["O", 0.6158, 0.2404, 0.7095], ["O", 0.3809, 0.2279, 0.8927], ["O", 0.005, 0.4794, 0.8953], ["O", 0.5207, 0.9195, 0.7558], ["O", 0.0053, 0.0011, 0.9624], ["Sc", 0.8647, 0.5027, 0.672], ["La", 0.8151, 0.3375, 0.9314], ["O", 0.0052, 0.4966, 0.9624], ["O", 0.3492, 0.6867, 0.9652], ["O", 0.481, 0.673, 0.9081], ["La", 0.6104, 0.9512, 0.9338], ["O", 0.8157, 0.6608, 0.963], ["La", 0.0222, 0.2298, 0.8026], ["O", 0.0109, 0.1466, 0.8501], ["La", 0.4182, 0.6661, 0.8601], ["Sc", 0.678, 0.1792, 0.6718], ["O", 0.2267, 0.0461, 0.837], ["La", 0.9818, 0.1639, 0.6778], ["O", 0.6884, 0.3437, 0.645], ["Sc", 0.9186, 0.9194, 0.7525], ["O", 0.9117, 0.8588, 0.8006], ["O", 0.4438, 0.1724, 0.762], ["O", 0.1949, 0.3541, 0.7042], ["La", 0.2483, 0.2238, 0.7407], ["O", 0.6121, 0.4773, 0.7984], ["Sc", 0.1139, 0.8853, 0.8053], ["O", 0.0128, 0.0016, 0.6452], ["O", 0.6399, 0.4576, 0.9146], ["Sc", 0.3957, 0.4717, 0.7967], ["O", 0.4464, 0.7007, 0.7984], ["O", 0.486, 0.4846, 0.9633], ["La", 0.8143, 0.9313, 0.8718], ["O", 0.2385, 0.7401, 0.8671], ["Sc", 0.4936, 0.7069, 0.7464], ["La", 0.7695, 0.3515, 0.8098], ["La", 0.0771, 0.8514, 0.6823], ["O", 0.159, 0.3315, 0.9633], ["O", 0.0472, 0.6298, 0.6979], ["La", 0.5745, 0.4377, 0.8672], ["O", 0.8527, 0.6713, 0.6462], ["O", 0.6473, 0.3197, 0.9651], ["O", 0.9802, 0.1325, 0.7539], ["O", 0.452, 0.6638, 0.7016], ["La", 0.0021, 0.8086, 0.9305], ["O", 0.6675, 0.0059, 0.6949], ["O", 0.8228, 0.1332, 0.897], ["O", 0.6556, 0.6967, 0.8469], ["O", 0.8291, 0.1682, 0.6426], ["Sc", 0.3875, 0.1637, 0.8046], ["O", 0.8115, 0.1566, 0.9628], ["Sc", 0.3333, 0.9435, 0.7501], ["O", 0.0676, 0.6814, 0.8115], ["Sc", 0.2019, 0.1814, 0.87], ["La", 0.2219, 0.5356, 0.9315], ["O", 0.514, 0.0303, 0.6433], ["O", 0.0859, 0.0256, 0.9004], ["Sc", 0.6347, 0.6373, 0.9369], ["La", 0.4126, 0.0183, 0.8694], ["O", 0.2619, 0.2513, 0.7914], ["O", 0.1833, 0.4624, 0.7859], ["O", 0.3142, 0.1697, 0.9616], ["La", 0.6431, 0.4263, 0.7393], ["La", 0.7264, 0.132, 0.7396], ["O", 0.1611, 0.3139, 0.9007], ["O", 0.8255, 0.5573, 0.8459], ["O", 0.7627, 0.5781, 0.7024], ["O", 0.3489, 0.9322, 0.8004], ["O", 0.4339, 0.4817, 0.7521], ["Sc", 0.2343, 0.6667, 0.7928], ["O", 0.4935, 0.5019, 0.6467], ["O", 0.5596, 0.1374, 0.9103], ["O", 0.002, 0.5025, 0.6429], ["Sc", 0.7629, 0.6644, 0.8166], ["O", 0.6608, 0.8122, 0.9645], ["O", 0.1728, 0.3297, 0.6437], ["Sc", 0.1436, 0.1689, 0.9375], ["O", 0.2457, 0.7113, 0.7512], ["O", 0.7407, 0.1189, 0.7972], ["La", 0.0668, 0.4818, 0.729], ["O", 0.1388, 0.9534, 0.7623], ["O", 0.3003, 0.9535, 0.7075], ["La", 0.7068, 0.7502, 0.6852], ["O", 0.8349, 0.3883, 0.7602], ["O", 0.9811, 0.3938, 0.8376], ["O", 0.3619, 0.4217, 0.8431], ["O", 0.5556, 0.9181, 0.8489], ["O", 0.3278, 0.6501, 0.6443], ["Sc", 0.4894, 0.2586, 0.9333], ["O", 0.8851, 0.3163, 0.6958], ["O", 0.658, 0.8361, 0.6443], ["O", 0.7902, 0.7868, 0.9085]]}, "definitions": "The barrier for holes is the channel's valence edge less the insulator's, and that for electrons is the insulator's conduction edge less the channel's. By our own rule, the glass's valence edge passes over one filled level for every 20 anions, which in oxides usually puts it 0.2 to 0.7 eV under the highest, and with nitrogen can put it further. Its conduction edge passes over up to as many empty levels that are spread over fewer than ten atoms.", "run_times": ["r²SCAN and HSE06 on the channel's crystal (8 atoms): 8 s on 16 vCPUs (Intel Xeon).", "melt, quench and vibrations of the glass with PET-MAD, 6 runs (100 atoms): 2,043 to 2,118 s each on 4 vCPUs (AMD EPYC).", "r²SCAN relaxation of the glass in the DFT code, 6 runs (100 atoms): 109 to 695 s each on 16 vCPUs (AMD EPYC, Intel Xeon).", "levels of the glass in the DFT code, once with HSE06 and twice with dielectric-dependent PBE0, 6 runs (100 atoms): 292 to 590 s each on 16 vCPUs (AMD EPYC, Intel Xeon).", "melt and quench of the insulator on the channel with PET-MAD, 10 runs (270 atoms): 639 to 3,447 s each on 16 vCPUs (AMD EPYC, Intel Xeon).", "r²SCAN relaxation of the stack in the DFT code, 10 runs (366 atoms): 250 to 533 s each on 16 vCPUs (AMD EPYC, Intel Xeon)."]}